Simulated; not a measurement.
{"material": "BiTeI on BiTeCl", "family": "stacked monolayers of unlike semiconductors", "design": {"first": "BiTeCl", "second": "BiTeI"}, "what": "The band offsets of one monolayer on another. The barrier for an electron is the second sheet's conduction edge less the first's, and for a hole the first's valence edge less the second's. Where a sheet's two faces are of different elements, the one named last faces the other sheet. A polar sheet's free structure may be given either way up. No sheet's stability was tested. Structures are Cartesian, in Å.", "method": "The programs are VASP 6.6.1 (our patched build r9) and our DFT code, both without spin polarisation. Each free sheet is relaxed in r²SCAN+rVV10 in VASP, within its structure type, after a rough relaxation in PBEsol. Its band edges against the vacuum are from HSE06 in VASP, plus a shift by spin–orbit coupling. Its r²SCAN edges, which are given for comparison, are also VASP's, without the coupling. For BiTeCl, the spin–orbit shift is the difference between HSE06's bands with and without the coupling, in our DFT code. That sheet's bands are then interpolated onto a finer k-mesh, with the help of r²SCAN's bands with the coupling, also from our DFT code. The rise in the vacuum level across BiTeCl is from HSE06 in VASP, plus what the coupling adds to it in our DFT code's HSE06. For BiTeI, the spin–orbit shift is the difference between HSE06's bands with and without the coupling, in our DFT code. That sheet's bands are then interpolated onto a finer k-mesh, with the help of r²SCAN's bands with the coupling, also from our DFT code. The rise in the vacuum level across BiTeI is from HSE06 in VASP, plus what the coupling adds to it in our DFT code's HSE06. A slightly strained common cell gives the spacing, the binding and the dipole that joining makes, which is added to the offsets. The stack is relaxed in r²SCAN+rVV10 in VASP, with no dipole correction. Its binding and dipole are from single points in r²SCAN+rVV10 in our DFT code, with a dipole correction and without spin–orbit coupling. The common cell stands for a twisted or incommensurate stack, on which the spacing and binding depend. The sheets' mixing of states and screening of each other are left out, as are excitons, and an alloy is one ordered cell. The check against measurements used only VASP, with spin–orbit shifts from r²SCAN, so the steps in our DFT code are untested against measurement.", "check_against_measurements": {"summary": "No barrier for electrons was scored against a measurement in this family. Five between dichalcogenides of Mo, W or Pt were missed by 0.07 eV on average (Baranowski 2017, Li 2021, Catanzaro 2023, Zhao 2024, Zhang 2025). The one that was found for another sheet, from MoS₂ into BN, is converted from two measurements for holes that disagree (Xing 2020, Huberich 2026), and the calculation is 1.3 eV under their mean. The barrier for holes failed its check, mostly through doubtful measurements that it missed by up to 2.8 eV, as from WSe₂ into SnS₂ (Zribi 2019). It was 0.4 to 0.5 eV too small into BN from three dichalcogenides (Ulstrup 2019, Sushko 2020, Magorrian 2022), and 0.4 too large from MoSe₂ into PbI₂ (Xiao 2020). From WS₂ into GaS it is 0.97 eV, against 0.58 for stoichiometric GaS and 0.92 for a sulphur-poor film (Lu 2021). The least change below is a guess from those misses. No binding energy was checked.", "properties": {"barrier for electrons": {"bar": "unchecked", "least_change_taken_as_resolved": "0.6 eV"}}, "failed": {"barrier for holes": "an error in a change of 1.12 eV, against a bar of 0.35 and 1.07 for predicting no change, mostly through three doubtful measurements among nine"}}, "caution": "Some of these results are doubtful; see the notes after them.", "first": {"name": "BiTeCl", "formula": "BiTeCl", "structure_type": "octahedra, like CdI₂", "edges_against_the_facing_vacuum_eV": {"r2SCAN": {"valence": -7.133, "conduction": -4.96}, "HSE06": {"valence": -7.416, "conduction": -4.944}, "HSE06_with_spin_orbit_shift": {"valence": -7.183, "conduction": -5.846}}, "edges_in_this_cell's_zone": ["Γ", "Γ"], "gap_eV": 1.337, "least_direct_gap_eV": 1.337, "vacuum_rise_from_far_to_facing_side_eV": 1.3, "before_relaxing": {"symbols": ["Cl", "Bi", "Te"], "cell": [[3.7752, 0.0, 0.0], [-1.8876, 3.269419, 0.0], [0.0, 0.0, 17.550974]], "positions": [[0.0, 2.179613, 7.0], [0.0, 0.0, 8.489593], [1.8876, 1.089806, 10.550974]]}, "relaxed": {"symbols": ["Cl", "Bi", "Te"], "cell": [[4.247868, 0.0, 0.0], [-2.123934, 3.678762, 0.0], [0.0, 0.0, 17.38931]], "positions": [[-0.0, 2.452508, 7.0], [-0.0, 0.0, 8.623537], [2.123934, 1.226254, 10.38931]]}}, "second": {"name": "BiTeI", "formula": "BiTeI", "structure_type": "octahedra, like CdI₂", "edges_against_the_facing_vacuum_eV": {"r2SCAN": {"valence": -6.195, "conduction": -4.311}, "HSE06": {"valence": -6.44, "conduction": -4.316}, "HSE06_with_spin_orbit_shift": {"valence": -6.296, "conduction": -5.323}}, "edges_in_this_cell's_zone": ["0.24 Å⁻¹ from Γ", "0.07 Å⁻¹ from Γ"], "gap_eV": 0.974, "least_direct_gap_eV": 1.144, "vacuum_rise_from_far_to_facing_side_eV": 0.572, "before_relaxing": {"symbols": ["I", "Bi", "Te"], "cell": [[4.3043, 0.0, 0.0], [-2.15215, 3.727633, 0.0], [0.0, 0.0, 17.378938]], "positions": [[0.0, 2.485089, 7.0], [0.0, 0.0, 8.698362], [2.15215, 1.242544, 10.378938]]}, "relaxed": {"symbols": ["I", "Bi", "Te"], "cell": [[4.355657, 0.0, 0.0], [-2.177829, 3.77211, 0.0], [0.0, 0.0, 17.788384]], "positions": [[-0.0, 2.51474, 7.0], [-0.0, 0.0, 9.077752], [2.177829, 1.25737, 10.788384]]}}, "alignment": "type II, with electrons in BiTeCl and holes in BiTeI, 0.45 eV apart", "barriers_from_first_into_second_eV": {"electron": 0.521, "hole": -0.884}, "stack": {"principal_strains": [[0.0128, 0.0128], [-0.0123, -0.0123]], "spacing_A": 3.482, "rigid_binding_meV_per_A2": 9.03, "rise_of_second_sheet_by_the_dipole_eV": -0.002, "before_relaxing": {"symbols": ["Cl", "Bi", "Te", "Cl", "Bi", "Te", "Cl", "Bi", "Te", "Cl", "Bi", "Te", "Cl", "Bi", "Te", "Cl", "Bi", "Te", "Cl", "Bi", "Te", "I", "Bi", "Te", "I", "Bi", "Te", "I", "Bi", "Te", "I", "Bi", "Te", "I", "Bi", "Te", "I", "Bi", "Te", "I", "Bi", "Te"], "cell": [[11.382287, 0.0, 0.0], [5.691144, 9.85735, 0.0], [0.0, 0.0, 24.651694]], "positions": [[11.382288, 6.571567, 10.38931], [13.821349, 7.040965, 8.765773], [12.195309, 8.918555, 7.0], [8.130206, 3.755181, 10.38931], [10.569267, 4.224579, 8.765773], [8.943226, 6.102169, 7.0], [4.878123, 0.938795, 10.38931], [7.317185, 1.408193, 8.765773], [5.691144, 3.285783, 7.0], [7.317185, 7.97976, 10.38931], [9.756247, 8.449157, 8.765773], [2.439062, 0.469398, 7.0], [4.065103, 5.163374, 10.38931], [6.504165, 5.632772, 8.765773], [4.878124, 7.510362, 7.0], [12.195308, 2.346988, 10.38931], [3.252082, 2.816386, 8.765773], [13.008329, 4.693976, 7.0], [14.63437, 9.387953, 10.38931], [0.0, 0.0, 8.765773], [9.756246, 1.877591, 7.0], [11.692288, 6.741567, 13.86331], [13.318329, 8.619157, 15.941062], [10.879267, 9.088555, 17.651694], [10.879267, 2.516988, 13.86331], [12.505308, 4.394579, 15.941062], [10.066246, 4.863977, 17.651694], [7.627185, 5.333374, 13.86331], [9.253226, 7.210965, 15.941062], [6.814164, 7.680363, 17.651694], [6.814164, 1.108795, 13.86331], [8.440205, 2.986386, 15.941062], [6.001143, 3.455784, 17.651694], [3.562082, 3.925181, 13.86331], [5.188124, 5.802772, 15.941062], [14.131349, 6.27217, 17.651694], [8.440206, 9.557953, 13.86331], [4.375103, 1.578193, 15.941062], [1.936041, 2.047591, 17.651694], [15.75739, 8.14976, 13.86331], [0.31, 0.17, 15.941062], [9.253225, 0.639398, 17.651694]]}, "relaxed": {"symbols": ["Cl", "Bi", "Te", "Cl", "Bi", "Te", "Cl", "Bi", "Te", "Cl", "Bi", "Te", "Cl", "Bi", "Te", "Cl", "Bi", "Te", "Cl", "Bi", "Te", "I", "Bi", "Te", "I", "Bi", "Te", "I", "Bi", "Te", "I", "Bi", "Te", "I", "Bi", "Te", "I", "Bi", "Te", "I", "Bi", "Te"], "cell": [[11.382287, 0.0, 0.0], [5.691144, 9.85735, 0.0], [0.0, 0.0, 24.650482]], "positions": [[11.37537, 6.567672, 10.296557], [13.825217, 7.042406, 8.738312], [12.193879, 8.919195, 7.000594], [8.134587, 3.745226, 10.334093], [10.56717, 4.222121, 8.738543], [8.943374, 6.101661, 7.000519], [4.872516, 0.938409, 10.338204], [7.318505, 1.408275, 8.746191], [5.691928, 3.286296, 7.001615], [7.313112, 7.974132, 10.339163], [9.753766, 8.451969, 8.740879], [2.437498, 0.470786, 7.0], [4.069864, 5.17663, 10.325697], [6.50367, 5.634539, 8.744672], [4.879976, 7.510764, 7.000119], [12.209999, 2.345486, 10.325578], [3.251562, 2.813435, 8.74317], [13.009205, 4.694192, 7.000716], [14.627748, 9.395267, 10.334227], [0.00032, -0.00072, 8.743018], [9.755702, 1.874828, 7.000098], [11.699249, 6.745118, 13.843191], [13.317731, 8.618666, 15.91223], [10.880653, 9.087383, 17.650465], [10.866553, 2.519322, 13.812551], [12.505933, 4.394797, 15.914837], [10.065286, 4.865276, 17.650138], [7.624457, 5.340933, 13.803678], [9.252101, 7.211704, 15.912519], [6.811517, 7.681274, 17.649676], [6.819694, 1.109903, 13.797682], [8.441464, 2.983519, 15.907913], [5.999639, 3.455867, 17.650399], [3.556662, 3.913191, 13.812298], [5.190432, 5.804724, 15.909116], [14.131155, 6.271778, 17.650029], [8.442671, 9.562225, 13.798501], [4.37333, 1.579559, 15.907806], [1.937024, 2.044927, 17.649953], [15.762821, 8.142731, 13.802637], [0.309335, 0.169504, 15.91022], [9.255954, 0.642043, 17.650482]]}}, "notes_on_the_results": {"warnings": ["One barrier is too near zero for this method to settle the type of alignment."]}, "run_times": ["HSE06 bands of a free sheet in our DFT code, on 12×12 k-points, 2 runs (3 atoms): 20 to 35 s each on 16 vCPUs (Intel Xeon).", "HSE06 bands of a free sheet with spin–orbit coupling in our DFT code, on 12×12 k-points, 2 runs (3 atoms): 348 to 598 s each on 16 vCPUs (Intel Xeon).", "r²SCAN bands of a free sheet with spin–orbit coupling in our DFT code, on 24×24 k-points, 2 runs (3 atoms): 67 to 79 s each on 16 vCPUs (AMD EPYC, Intel Xeon).", "single point in r²SCAN+rVV10, in our DFT code, 3 runs (21 to 42 atoms): 14 to 48 s each on 8 vCPUs (AMD EPYC, Intel Xeon)."]}